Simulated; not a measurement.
{"formula": "TlMnCl3", "space_group": "Pm-3m", "property": "relaxed structure and ground state", "method": {"name": "PBE+D3", "program": "dft", "in_general": "The crystal is relaxed with density functional theory in a plane-wave PAW code, using PBE+D3, with spin. That is PBE, a GGA functional, with the D3(BJ) correction for dispersion forces. DFT starts from a learned potential's guess (PET-MAD or PET-OMat) where that lies near the starting structure, and from the starting structure too where the guess goes far. A few collinear magnetic orders are tried wherever a moment survives, and the relaxation keeps the starting symmetry unless such an order lowers it. All this is at 0 K, for perfectly ordered crystals, without zero-point energy, spin–orbit coupling or a Hubbard U.", "caveats": ["Spin–orbit coupling, which is left out, may narrow this gap. In our tests on 202 insulators with thallium, pooled over methods from PBE and r²SCAN to hybrids and G₀W₀, it took 0.15 eV off the gap in the median, and up to 1.0."]}, "caution": "Some of these results are doubtful; see the notes after them.", "values": {"volume_Å3_per_atom": 25.52, "density_g_per_cm3": 4.76, "formation_energy_eV_per_atom": -1.252, "band_gap_eV": 2.54, "least_direct_gap_eV": 2.54, "magnetic_order": "antiferromagnetic", "net_spin_moment_μB_per_formula_unit": 0.0, "largest_atomic_spin_moment_μB": 4.26}, "structure": {"cell": {"a": 5.034}, "sites": [["Tl", "1a", 0, 0, 0], ["Mn", "1b", 0.5, 0.5, 0.5], ["Cl", "3c", 0, 0.5, 0.5]], "relaxed_in": "PBE+D3", "starting_structure": "a calculated one from the Materials Project", "before_relaxation": {"space_group": "Pm-3m", "cell": {"a": 5.069}, "sites": [["Tl", "1a", 0, 0, 0], ["Mn", "1b", 0.5, 0.5, 0.5], ["Cl", "3c", 0, 0.5, 0.5]]}}, "notes_on_the_results": {"notes": ["Relaxed TlMnCl₃: space group Pm-3m, 5 atoms in the primitive cell, 25.52 Å³ per atom, 4.76 g/cm³", "Neighbours: Tl has 12 Cl at 3.56 Å [TlCl₁₂ cuboctahedron]. Mn has 6 Cl at 2.52 Å [MnCl₆ octahedron]. Cl has 2 Mn at 2.52 Å (180° apart) and 4 Tl at 3.56 Å.", "Formation energy: −1.252 eV per atom, from hcp Tl (space group P6_3/mmc), antiferromagnetic γ-Mn (space group I4/mmm, not its usual form) and Cl₂ molecules.", "D3's coefficients for Mn and Tl aren't steady in this crystal. As its lengths go from 85% to 102%, their change moves D3's energy by 137 meV per atom, by the program s-dftd3. In our tests of HSE06+D3, crystals in which it moved by over 8 meV per atom typically came out 2% larger in volume than in r²SCAN+rVV10, and others 3% smaller. So this cell and its energy may be false.", "Magnetism: antiferromagnetic, with no net moment. Spins are opposed in all of the Mn–Mn pairs at 5.03 Å and in none at 7.12 Å. The spins form alternating (111) layers, 2.9 Å apart. The pairs that Cl bridges at over 140° are Mn–Cl–Mn at 5.03 Å (180°), all opposed. The moments within atomic spheres, whose radii are about 0.4 of each atom's shortest bond and so grow with it, are Mn ±4.26 μB.", "This is the lowest state found from four collinear starts. On the structure relaxed from parallel spins, rougher runs with fewer k-points give the states these energies in meV per Mn, by the share of Mn–Mn pairs that are opposed: this order (all at 5.05 Å), −109; 2/3 at 5.05 Å, −80; 1/3 at 5.05 Å, −44; parallel, 0. With each relaxed and with the full k-points, this state lies 111 meV per Mn below parallel spins.", "Band gap (PBE+D3): 2.54 eV, direct. That is in the zone of the magnetic cell, which is twice as large as the crystal's primitive cell and folds its bands. Spin–orbit coupling, which is left out, may narrow this gap. In our tests on 202 insulators with thallium, pooled over methods from PBE and r²SCAN to hybrids and G₀W₀, it took 0.15 eV off the gap in the median, and up to 1.0."], "on_the_method": {"caveats": ["D3's coefficients for Mn and Tl aren't steady in this crystal. As its lengths go from 85% to 102%, their change moves D3's energy by 137 meV per atom, by the program s-dftd3. In our tests of HSE06+D3, crystals in which it moved by over 8 meV per atom typically came out 2% larger in volume than in r²SCAN+rVV10, and others 3% smaller. So this cell and its energy may be false.", "D3's coefficients change steeply with this crystal's size, which may have given it a false cell, energy, modulus or magnetic order."]}}, "run_times": {"this_calculation": ["The learned potential PET-OMat, first guess at the structure, which DFT may not use (5 atoms): 7 s on 4 vCPUs (AMD EPYC).", "PBE+D3 single point, 6 runs (spin-polarised): from 3 s (10 atoms, 3×3×3 k-mesh, light settings) to 4 s (5 atoms, 5×5×5 k-mesh) on 4 vCPUs (AMD EPYC), summing to 19 s.", "PBE+D3 relaxation, 3 runs (spin-polarised): from 4 s (5 atoms, 500 k-points, 2 steps) to 6 s (10 atoms, 4×4×4 k-mesh, 4 steps) on 4 vCPUs (AMD EPYC), summing to 16 s.", "PBE+D3 relaxation (10 atoms, 6×6×6 k-mesh, spin-polarised, 2 steps): 4 s on 16 vCPUs (AMD EPYC).", "PBE+D3 single point with band energies, 2 runs (10 atoms, 6×6×6 k-mesh, spin-polarised): 6 s (bands at 3 k-points) and 8 s (bands at 20 k-points) on 4 vCPUs (AMD EPYC).", "s-dftd3, D3 dispersion energies at several volumes (5 atoms): 1 s on 4 vCPUs (AMD EPYC).", "Together these used 4.9 vCPU-minutes."]}}